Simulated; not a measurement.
{"material": "amorphous Er₀.₅Si₀.₅O₁.₂₇N₀.₃₂ on monolayer MoS₂", "family": "amorphous insulators on monolayer channels", "design": {"channel": "MoS2", "host": "Er", "guest": "Si", "share": 0.5, "nitrogen": 0.2}, "what": "one cell of amorphous Er₀.₅Si₀.₅O₁.₂₇N₀.₃₂", "formula": "Er21N13O54Si21", "method": "Quenched from the melt with the learned potential PET-MAD, which also gave the vibrations, and relaxed with its cell in r²SCAN (our DFT code). The gap with vibrations is from one snapshot, so its difference from the gap at rest is noisy. A gap is at Γ. It passes over one filled level for every 20 anions, and up to as many empty ones that are spread over fewer than ten atoms. The optical permittivity is from r²SCAN in VASP.", "check_against_measurements": {"summary": "This method failed its check, against 20 barriers for holes by photoemission on MoS₂ and WS₂ of one or more layers. A change of insulator was 1.31 eV off (root mean square), where 0.5 was allowed and predicting no change gives 1.28. The values were 1.0 eV off, and the worst, one each of TiO₂ and ZnO, 2.5 eV. Three changes of channel on silica were 0.95 eV off, against 0.57. Six conduction edges by internal photoemission were from 0.4 eV too low to 1.4 eV too high. These figures are from before hydrogen was tethered to the anions in the melt. The channel's gap, which the barrier for electrons subtracts, is unchecked, as are the density, the permittivity and the bonds.", "properties": {}}, "known_limit": "Where our DFT code holds a lanthanide's 4f shell in the core, it uses pslibrary's PAW files with an added f projector. That projector was set by agreement with VASP, so a repeat in VASP isn't wholly independent.", "caveats": ["The learned potential treated Er as Y. DFT has Er with its 4f shell in the core, so the edges leave out any 4f levels.", "By our own rule, a cell is partly crystallised if its cations' strongest Bragg peak is over half a perfect crystal's. Glassy ones have 0.15 to 0.4 of it, and some lie between.", "The hybrid's gaps of these glasses can miss those of real films by about 2 eV either way. Silica's is 9.9 eV against a measured 8.9 (Afanas'ev and Stesmans, 2000)."], "quench_ps": 13.8, "partly_crystallised": false, "density_g_cm3": 5.869, "optical_permittivity_zz": 3.32, "gap_ev": {"r2scan": 3.814, "hse06": 4.723, "dielectric_dependent_pbe0": 5.896, "dielectric_dependent_pbe0_with_vibrations": 5.78}, "cations": {"Er": {"anions_around": 6.429, "median_bond_angstrom": 2.292}, "Si": {"anions_around": 4.0, "median_bond_angstrom": 1.666}}, "largest_force_left_ev_angstrom": 0.05, "structure_from_learned_potential": {"lattice_angstrom": [[11.449, 0.0, 0.0], [0.0, 11.449, 0.0], [0.0, 0.0, 11.449]], "sites_fractional": [["Er", 0.476, 0.4143, 0.124], ["O", 0.6586, 0.1669, 0.1337], ["O", 0.4416, 0.7314, 0.1777], ["Si", 0.7608, 0.6325, 0.0264], ["Si", 0.8588, 0.1049, 0.324], ["O", 0.5991, 0.3725, 0.9917], ["N", 0.9661, 0.8309, 0.1285], ["Si", 0.3413, 0.9688, 0.1241], ["Si", 0.2995, 0.6091, 0.4696], ["O", 0.3003, 0.9, 0.0033], ["O", 0.9406, 0.2159, 0.2787], ["O", 0.5864, 0.9064, 0.4098], ["N", 0.3192, 0.1162, 0.1181], ["Si", 0.7716, 0.6013, 0.478], ["N", 0.432, 0.6713, 0.4606], ["Er", 0.5245, 0.0744, 0.498], ["Si", 0.4969, 0.0832, 0.821], ["Si", 0.2777, 0.5695, 0.7412], ["O", 0.1258, 0.3903, 0.2779], ["O", 0.0284, 0.751, 0.6984], ["N", 0.8289, 0.9894, 0.2335], ["O", 0.3728, 0.1697, 0.5344], ["N", 0.2477, 0.6307, 0.6096], ["Si", 0.719, 0.4892, 0.2484], ["Er", 0.3004, 0.3371, 0.5805], ["O", 0.4879, 0.3858, 0.6029], ["Er", 0.4004, 0.7787, 0.6411], ["O", 0.4783, 0.9508, 0.1638], ["N", 0.6928, 0.7419, 0.1077], ["O", 0.7681, 0.0784, 0.7664], ["N", 0.3071, 0.4649, 0.426], ["Si", 0.6343, 0.2193, 0.2624], ["Er", 0.5494, 0.4976, 0.8594], ["Si", 0.6546, 0.838, 0.5139], ["Si", 0.9187, 0.9712, 0.1143], ["Er", 0.6514, 0.976, 0.0891], ["Er", 0.9856, 0.4082, 0.9242], ["O", 0.2171, 0.199, 0.714], ["O", 0.0403, 0.3409, 0.735], ["O", 0.7734, 0.516, 0.1149], ["O", 0.6654, 0.3666, 0.7592], ["Er", 0.1295, 0.7699, 0.2416], ["O", 0.7094, 0.6049, 0.8968], ["O", 0.8803, 0.2598, 0.9255], ["Si", 0.0144, 0.7347, 0.0266], ["Er", 0.9612, 0.0855, 0.8897], ["O", 0.9125, 0.5042, 0.7635], ["O", 0.5977, 0.5789, 0.25], ["O", 0.5018, 0.1598, 0.3081], ["Er", 0.2292, 0.0625, 0.5077], ["Er", 0.2913, 0.2699, 0.8878], ["O", 0.8993, 0.6527, 0.9814], ["Er", 0.4199, 0.8286, 0.339], ["O", 0.2689, 0.9001, 0.2306], ["N", 0.1227, 0.6569, 0.0819], ["Er", 0.0536, 0.6767, 0.5261], ["O", 0.1462, 0.0464, 0.8932], ["O", 0.3632, 0.0496, 0.8462], ["O", 0.5157, 0.5915, 0.0334], ["O", 0.7318, 0.7423, 0.4391], ["Si", 0.2655, 0.4298, 0.2846], ["Si", 0.1302, 0.765, 0.7963], ["O", 0.3663, 0.93, 0.5085], ["O", 0.6635, 0.5401, 0.5375], ["N", 0.3439, 0.3166, 0.2338], ["Si", 0.9554, 0.4284, 0.6525], ["O", 0.5883, 0.781, 0.6202], ["Si", 0.6976, 0.9599, 0.7281], ["Er", 0.5201, 0.4935, 0.4354], ["N", 0.4912, 0.2259, 0.7873], ["O", 0.8656, 0.6381, 0.5769], ["O", 0.4044, 0.6206, 0.7861], ["O", 0.8764, 0.3382, 0.5751], ["O", 0.1106, 0.2456, 0.5285], ["Er", 0.979, 0.368, 0.398], ["O", 0.1265, 0.3024, 0.9913], ["Er", 0.3033, 0.6162, 0.0244], ["Er", 0.6875, 0.2338, 0.9209], ["O", 0.2704, 0.4285, 0.748], ["Er", 0.8448, 0.6894, 0.7677], ["N", 0.8201, 0.533, 0.3514], ["Er", 0.822, 0.1512, 0.5909], ["O", 0.8329, 0.9884, 0.9997], ["O", 0.9927, 0.1215, 0.6925], ["O", 0.3643, 0.4327, 0.9638], ["O", 0.7232, 0.9525, 0.5807], ["Si", 0.5617, 0.6736, 0.1404], ["O", 0.0193, 0.0683, 0.0939], ["O", 0.632, 0.2055, 0.588], ["Si", 0.2548, 0.96, 0.8778], ["O", 0.747, 0.8484, 0.7918], ["O", 0.5534, 0.9939, 0.7196], ["O", 0.9121, 0.0698, 0.449], ["N", 0.2435, 0.8554, 0.7724], ["Si", 0.087, 0.2219, 0.6681], ["O", 0.0435, 0.8053, 0.9047], ["N", 0.635, 0.367, 0.2719], ["Er", 0.1282, 0.2095, 0.1619], ["O", 0.2546, 0.1258, 0.3355], ["O", 0.2029, 0.6795, 0.3911], ["Er", 0.8352, 0.7915, 0.2775], ["O", 0.9896, 0.7729, 0.3746], ["O", 0.181, 0.6296, 0.8346], ["O", 0.7249, 0.1599, 0.3598], ["Si", 0.5703, 0.2964, 0.6802], ["O", 0.3117, 0.5306, 0.1943], ["O", 0.0374, 0.4843, 0.55], ["Si", 0.3611, 0.1745, 0.2506], ["O", 0.5826, 0.0589, 0.9317]]}, "structure_after_r2scan": {"lattice_angstrom": [[11.335, 0.048, -0.094], [0.048, 11.384, 0.068], [-0.094, 0.068, 11.29]], "sites_fractional": [["Er", 0.4791, 0.4184, 0.1263], ["O", 0.66, 0.1649, 0.1376], ["O", 0.4395, 0.732, 0.1776], ["Si", 0.7604, 0.6339, 0.0237], ["Si", 0.865, 0.1031, 0.3274], ["O", 0.5977, 0.3702, 0.9944], ["N", 0.9617, 0.8309, 0.126], ["Si", 0.3395, 0.9717, 0.123], ["Si", 0.2976, 0.6097, 0.4707], ["O", 0.2985, 0.9002, 0.0027], ["O", 0.9439, 0.2153, 0.2783], ["O", 0.5811, 0.9064, 0.4072], ["N", 0.3189, 0.1209, 0.1157], ["Si", 0.7715, 0.5991, 0.4746], ["N", 0.4319, 0.6703, 0.4613], ["Er", 0.5234, 0.0707, 0.5032], ["Si", 0.4957, 0.0834, 0.82], ["Si", 0.2796, 0.5694, 0.743], ["O", 0.1275, 0.3857, 0.2732], ["O", 0.026, 0.7471, 0.6973], ["N", 0.8307, 0.9888, 0.2368], ["O", 0.3728, 0.1691, 0.5354], ["N", 0.2449, 0.6328, 0.6108], ["Si", 0.7218, 0.4874, 0.2486], ["Er", 0.3026, 0.3357, 0.584], ["O", 0.4873, 0.3877, 0.6013], ["Er", 0.4, 0.7771, 0.6405], ["O", 0.4775, 0.9515, 0.1652], ["N", 0.6923, 0.7427, 0.1066], ["O", 0.7702, 0.0789, 0.7637], ["N", 0.3014, 0.4648, 0.43], ["Si", 0.6372, 0.2172, 0.2677], ["Er", 0.5503, 0.497, 0.8612], ["Si", 0.653, 0.8359, 0.5117], ["Si", 0.9166, 0.9732, 0.1141], ["Er", 0.6499, 0.9784, 0.0929], ["Er", 0.9832, 0.4029, 0.9218], ["O", 0.2201, 0.2007, 0.7162], ["O", 0.0403, 0.3402, 0.7367], ["O", 0.7737, 0.5151, 0.1126], ["O", 0.6666, 0.3662, 0.7625], ["Er", 0.1263, 0.7758, 0.2425], ["O", 0.707, 0.6056, 0.8924], ["O", 0.8782, 0.2577, 0.926], ["Si", 0.0143, 0.735, 0.0258], ["Er", 0.9566, 0.0853, 0.8872], ["O", 0.9093, 0.5019, 0.7633], ["O", 0.5973, 0.5765, 0.2496], ["O", 0.5055, 0.1557, 0.3136], ["Er", 0.229, 0.0658, 0.5048], ["Er", 0.2926, 0.2743, 0.8911], ["O", 0.8989, 0.6537, 0.9772], ["Er", 0.4159, 0.8285, 0.3398], ["O", 0.266, 0.9038, 0.231], ["N", 0.1239, 0.6591, 0.0882], ["Er", 0.0517, 0.6748, 0.5258], ["O", 0.1414, 0.0463, 0.889], ["O", 0.362, 0.0498, 0.8457], ["O", 0.5147, 0.5931, 0.0318], ["O", 0.7286, 0.7408, 0.434], ["Si", 0.2669, 0.4286, 0.2857], ["Si", 0.1308, 0.765, 0.7951], ["O", 0.3626, 0.9292, 0.5079], ["O", 0.663, 0.5348, 0.5309], ["N", 0.3551, 0.3195, 0.2405], ["Si", 0.9526, 0.4274, 0.6509], ["O", 0.5888, 0.779, 0.621], ["Si", 0.6998, 0.9599, 0.7269], ["Er", 0.516, 0.4912, 0.4322], ["N", 0.4913, 0.2267, 0.787], ["O", 0.8637, 0.6382, 0.577], ["O", 0.409, 0.6205, 0.7837], ["O", 0.8754, 0.3359, 0.5716], ["O", 0.1115, 0.247, 0.5271], ["Er", 0.9841, 0.3662, 0.3962], ["O", 0.1279, 0.3028, 0.9913], ["Er", 0.3033, 0.6186, 0.029], ["Er", 0.6862, 0.2319, 0.9242], ["O", 0.2731, 0.4275, 0.75], ["Er", 0.8439, 0.687, 0.7649], ["N", 0.8258, 0.5326, 0.35], ["Er", 0.8215, 0.1509, 0.5864], ["O", 0.8273, 0.9953, 0.9995], ["O", 0.9909, 0.1231, 0.6927], ["O", 0.3628, 0.4351, 0.9679], ["O", 0.7221, 0.952, 0.5775], ["Si", 0.5611, 0.6751, 0.1401], ["O", 0.0195, 0.0684, 0.0934], ["O", 0.6311, 0.2047, 0.5874], ["Si", 0.2521, 0.9609, 0.874], ["O", 0.7511, 0.8476, 0.7928], ["O", 0.5532, 0.9947, 0.7175], ["O", 0.9236, 0.0677, 0.4534], ["N", 0.2434, 0.8558, 0.7683], ["Si", 0.088, 0.2212, 0.6689], ["O", 0.0455, 0.8074, 0.9038], ["N", 0.6383, 0.3651, 0.2739], ["Er", 0.1273, 0.2076, 0.1608], ["O", 0.253, 0.1286, 0.3328], ["O", 0.2011, 0.6844, 0.3907], ["Er", 0.8347, 0.7926, 0.2758], ["O", 0.9875, 0.7749, 0.3751], ["O", 0.1848, 0.6299, 0.8388], ["O", 0.7313, 0.1581, 0.3677], ["Si", 0.5717, 0.2969, 0.6802], ["O", 0.3154, 0.5312, 0.1966], ["O", 0.0353, 0.4842, 0.5483], ["Si", 0.3641, 0.1757, 0.2511], ["O", 0.5838, 0.0582, 0.9326]]}, "run_times": ["r²SCAN and HSE06 on the channel in our DFT code, 2 runs (3 to 12 atoms): 8 to 30 s each on 16 vCPUs (AMD EPYC, Intel Xeon).", "melt, quench and vibrations of the glass with PET-MAD, 6 runs (109 atoms): 1,514 to 2,383 s each on 4 vCPUs (AMD EPYC).", "r²SCAN relaxation of the glass in our DFT code, 6 runs (109 atoms): 130 to 353 s each on 16 vCPUs (AMD EPYC).", "levels of the glass in our DFT code, once with HSE06 and twice with dielectric-dependent PBE0, 6 runs (109 atoms): 195 to 494 s each on 16 vCPUs (AMD EPYC).", "melt and quench of the film with PET-MAD, 16 runs (131 atoms): 1,074 to 2,327 s each on 4 vCPUs (AMD EPYC, Intel Xeon).", "relaxation of the sheet on the film with PET-MAD and D3, 16 runs (167 atoms): 267 to 628 s each on 4 vCPUs (AMD EPYC, Intel Xeon).", "r²SCAN+rVV10 relaxation of the stack in our DFT code, 16 runs (167 atoms): 68 to 155 s each on 16 vCPUs (AMD EPYC, Intel Xeon)."]}